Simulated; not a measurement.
{"subject": "A step of wet etching: the Ga–O bond of GaF₂(H₂O)–OGa(OH)₂(H₂O), attacked in water by HF₂⁻, with 3 further water molecules", "context": "The cluster is a free molecule that stands for one site of Ga₂O₃, with no lattice to hold it. A metal starts with at most four neighbours here, fewer than it has in many solids, and so may react far more easily than its film. Its levels include its uptake of water, which is taken to be fast, so they aren't like for like with a nonmetal's. It can take up only the case's own few waters, which it shares with any second metal, so it may still have too few. The etchant is met in buffered and dilute HF. Clusters and etchants are crossed systematically, so this needn't be a workable etch, and one step's rate isn't a film's etch rate.", "cluster_smiles": "[OH][Ga]([OH])(<-[OH2])[O:2][Ga:1](<-[OH2])([F])[F]", "etchant_smiles": "[F-:3].F", "numbered_atoms": "1 is the centre, 2 leaves it, and 3 or an atom like it attacks. Protons on N, O, S and halogens are free to move, so the names are of the starting forms.", "total_charge": -1, "method": {"search": "A learned potential (OrbMol-v2), with a correction for the solvent that we fitted to DFT, searched at random for the complexes, intermediates and saddles, with protons passing directly or by way of the other molecules. It kept only paths on which the named etchant breaks the named bond, though a water may bind the centre too, and which leave the cluster's other bonds whole. So an attack by another of the molecules, on another bond or on a capping group may be faster. It also left out structures with a further bridge to a metal, which can be much lower. Most of that search ran on a quicker network that we taught to copy the potential, which then refined the lowest. A second search tried more of the waters on each metal, and other ways of sharing them and their protons, at the minima and saddles of the likelier paths, and a third did so again at those that then seemed to decide the barrier. DFT converged those that seemed clearly lower, and ωB97M-V chose among them. B3LYP-D4 binds each of a metal's ligands about 10 kJ/mol more weakly than ωB97M-V. That, and its liking for H₃O⁺, were then allowed for in choosing those forms, the paths and the side wells. All structures are closed shells, so no path by way of radicals, or of the solid's own electrons and holes, was searched.", "structures_and_vibrations": "B3LYP-D4 in PySCF, in a C-PCM continuum of water with SMD's radii (but at least 2 Å for metals), then converged the lowest candidates, followed each saddle downhill to both its ends by relaxations in short steps, and gave the vibrations, by differences of its forces. Its basis is def2-SVP on H to F, and def2-TZVP on heavier atoms without the main groups' f functions, with diffuse functions on N, chalcogens and halogens. Every structure, vibration and energy here is from DFT or beyond. ", "energies": "Final energies are single points by PySCF, in the def2-TZVPD basis with density fitting, in SMD's continuum of water at 25 °C, with SMD18's radii for Br and I and at least 2 Å for each metal. Elements past Kr have def2's scalar-relativistic core potentials, and there is no other relativity, no spin–orbit coupling and no counterpoise correction. The second continuum is C-PCM, with 1.2 times the van der Waals radii (1.32 Å for H, and at least 2.4 Å for metals) and no surface tensions. The values in a vacuum are on the same structures. There most ions with two or more negative charges don't bind their last electrons, which only the basis holds in. CCSD(T) is a composite estimate of its basis limit in a vacuum, with ωB97M-V's solvation energy added: Hartree–Fock in quadruple zeta, MP2's correlation extrapolated from triple and quadruple zeta (both by PySCF), and Psi4's DLPNO-CCSD(T) less its local MP2 in triple zeta, with its normal cut-offs, but for a tight one on pairs and looser ones on triples. The bases are jun-cc-pV(n+d)Z for H, B to F and Al to Cl, cc-pwCVnZ for the d block, and aug-cc-pwCVnZ less its highest diffuse shell for the heavier p block, with core potentials from Cu on. The d block's outer cores and the heavier p block's d shells are correlated, and other cores are frozen. On 14 small reactions of ours, the local approximation was 0.014 eV (0.6% of their mean size) from canonical CCSD(T) on average, and at most 0.04 eV (3%), and bound every complex a little too weakly.", "charges_and_bond_orders": "Charges, Wiberg's bond orders (both in intrinsic atomic orbitals) and frontier levels are ωB97M-V's in SMD. Atoms are numbered by their lines in that point's own structure, and angles are in degrees.", "free_energies": "A free energy adds to each method's energy the zero-point and thermal terms of a rigid rotor and harmonic oscillator, with Grimme's free-rotor entropy for soft modes, at 1 mol/L. Each state is the lowest arrangement that was found for it, with no symmetry number or entropy of conformers, so values are for one bond. Changes of conformer and of hydrogen bonds, the moves of protons away from an intermediate's centre or within the reactants' and products' complexes, and a metal's uptake of water are all taken to be fast.", "barriers_and_rates": "The barrier is the largest rise in free energy along the path, from the separate reactants, their complex, or any intermediate that is reached before that rise's top. B3LYP-D4, with estimated thermal terms, judges which minima off the path are so reached. But where such a minimum seemed deep enough to raise the barrier, and its way in lay within about 30 kJ/mol of that top, ωB97M-V at 25 °C settles it for all methods. Every method's barrier is along the path that is lowest by ωB97M-V, which needn't be its own lowest. Rates are Eyring's, with no tunnelling or recrossing. The continuum is that of pure water at 25 °C at every temperature, which is a rough stand-in for a hot or concentrated bath, and its own entropy is counted in the energy. Bringing molecules together costs a gas's entropy here, so a barrier from the separate reactants probably grows too fast with temperature, by roughly 15 kJ/mol in 100 K, and these rates give no reliable activation energy."}, "known_errors": "These calculations missed their check against measurements, in every method. On 31 measured rates of molecules in water, ωB97M-V's barriers are 13 kJ/mol (17%) off on average, which is over a hundredfold in rate. It orders 49 of 53 clearly different pairs of molecules' rates rightly, but its differences are about as far off as the measured ones are large. Against 19 etch rates of Si, Ge and their compounds, each taken as one site's barrier, it's 27 kJ/mol (30%) off, and orders only 16 of 21 clear pairs rightly, so it doesn't predict selectivities. Its 22 activation energies are 30 kJ/mol (51%) too low on average. No molecule tested an oxidation, fluoride's attack on Si, or any bond of Si or Ge but Si–O, and nothing tested HfO₂, ZrO₂, a low-k film or any III–V compound but AlN. For metals, ωB97M-V's barriers are 15 kJ/mol (29%) too low on average for eight exchanges on dissolved Al and Ga. Against nine etch rates of metals' oxides they are 44 (54%) too low, and order only 8 of 14 clear pairs rightly. In our own tests, three new searches in place of the one, with an earlier and less thorough way of following them up, moved 102 barriers by 4 kJ/mol (6%) on average, 13 of them by over 10, and by at most 26. Converging and vibrating the structures again in a triple-zeta basis on every atom moved 21 smaller cases' barriers by 1.2 kJ/mol (1.4%) on average, and by at most 4. The forces leave out the grid's response. Adding it, on a finer grid, moved 34 structures' free energies by 0.3 kJ/mol on average (0.4% of a typical barrier), and by at most 3.", "separate_reactants": {"about": "The zero of every level is the cluster alone at 1 mol/L, and the etchant together with its waters at 1 mol/L, each in the continuum. The cluster's form has OH(Ga) and OH(Ga)(Ga) in place of the named form's O(Ga)(Ga) and OH₂(Ga), since none was found that is clearly lower by ωB97M-V. Its metal has taken up no more water there, so the other levels include any that it then binds. The etchant's waters are arranged as in a further search, for forms with fewer hydrogen bonds, whose softer vibrations lower the free energy. ", "cluster": {"centre": "Ga6", "centre's_charge": 1.52, "centre's_neighbours": [{"atoms": "Ga6–O5", "group": "OH(Ga), which leaves", "length_ang": 1.897, "bond_order": 0.49, "charge": -0.82, "hydrogen_bonds_accepted": 0}, {"atoms": "Ga6–O7", "group": "OH", "length_ang": 1.843, "bond_order": 0.63, "charge": -0.86, "hydrogen_bonds_accepted": 1, "angle_from_the_leaving_atom": 102}, {"atoms": "Ga6–F8", "group": "F", "length_ang": 1.805, "bond_order": 0.6, "charge": -0.63, "hydrogen_bonds_accepted": 0, "angle_from_the_leaving_atom": 109}, {"atoms": "Ga6–F9", "group": "F", "length_ang": 1.805, "bond_order": 0.6, "charge": -0.63, "hydrogen_bonds_accepted": 0, "angle_from_the_leaving_atom": 108}], "highest_filled_eV": -11.166, "lowest_empty_eV": 0.209}, "etchant_with_its_waters": {"molecules": "HF₂⁻ + 3 H₂O", "highest_filled_eV": -11.33, "imaginary_modes_counted_as_real_per_cm": ["52i"]}}, "mechanism": "binding first: the metal takes a new group, beside its waters or in place of one, and the bond breaks afterwards", "lowest_path_found": [{"point": "the reactants' complex", "molecules": "Ga₂H₁₃O₈F₂⁺ + 2 F⁻", "free_energy_at_25_C_kJ_per_mol": {"ωB97M-V": -20.0, "PBE0-D3(BJ)": -6.3, "r²SCAN-D4": -37.8, "LC-ωPBE-D3(BJ)": -5.3, "ωB97M-V in C-PCM": -42.6}, "energy_without_thermal_terms_by_ωB97M-V_kJ_per_mol": -124.8, "centre": "Ga6", "centre's_charge": 1.36, "centre's_neighbours": [{"atoms": "Ga6–O5", "group": "OH(Ga), which leaves", "length_ang": 1.996, "bond_order": 0.4, "charge": -0.82, "hydrogen_bonds_accepted": 0}, {"atoms": "Ga6–O7", "group": "OH₂", "length_ang": 2.058, "bond_order": 0.36, "charge": -0.73, "hydrogen_bonds_accepted": 0, "angle_from_the_leaving_atom": 88}, {"atoms": "Ga6–F8", "group": "F", "length_ang": 1.874, "bond_order": 0.5, "charge": -0.68, "hydrogen_bonds_accepted": 0, "angle_from_the_leaving_atom": 177}, {"atoms": "Ga6–F9", "group": "F", "length_ang": 1.879, "bond_order": 0.5, "charge": -0.68, "hydrogen_bonds_accepted": 0, "angle_from_the_leaving_atom": 88}, {"atoms": "Ga6–O12", "group": "OH₂", "length_ang": 2.017, "bond_order": 0.39, "charge": -0.72, "hydrogen_bonds_accepted": 0, "angle_from_the_leaving_atom": 92}, {"atoms": "Ga6–O14", "group": "OH₂", "length_ang": 2.074, "bond_order": 0.35, "charge": -0.71, "hydrogen_bonds_accepted": 0, "angle_from_the_leaving_atom": 88}]}, {"point": "saddle 1", "what": "Between the two ends of its descents, Ga6–F10 forms and H20 moves from F10 to F11.", "unstable_mode_per_cm": "92i", "that_mode_mostly_changes": ["Ga6–F10"], "free_energy_at_25_C_kJ_per_mol": {"ωB97M-V": 9.6, "PBE0-D3(BJ)": 6.6, "r²SCAN-D4": -9.2, "LC-ωPBE-D3(BJ)": 17.6, "ωB97M-V in C-PCM": -4.4}, "energy_without_thermal_terms_by_ωB97M-V_kJ_per_mol": -80.7, "centre": "Ga6", "centre's_charge": 1.43, "centre's_neighbours": [{"atoms": "Ga6–O5", "group": "OH(Ga), which leaves", "length_ang": 1.894, "bond_order": 0.5, "charge": -0.82, "hydrogen_bonds_accepted": 0}, {"atoms": "Ga6–O7", "group": "OH", "length_ang": 1.832, "bond_order": 0.68, "charge": -0.89, "hydrogen_bonds_accepted": 1, "angle_from_the_leaving_atom": 124}, {"atoms": "Ga6–F8", "group": "F", "length_ang": 1.85, "bond_order": 0.51, "charge": -0.61, "hydrogen_bonds_accepted": 1, "angle_from_the_leaving_atom": 100}, {"atoms": "Ga6–F9", "group": "F", "length_ang": 1.813, "bond_order": 0.58, "charge": -0.63, "hydrogen_bonds_accepted": 0, "angle_from_the_leaving_atom": 107}, {"atoms": "Ga6–F10", "group": "F", "length_ang": 2.629, "bond_order": 0.12, "charge": -0.6, "hydrogen_bonds_accepted": 2, "angle_from_the_leaving_atom": 78}], "other_changing_bonds": [{"atoms": "F10–H20", "length_ang": 1.186, "bond_order": 0.37}, {"atoms": "F11–H20", "length_ang": 1.103, "bond_order": 0.45}]}, {"point": "intermediate 1", "what": "an intermediate with the bond whole, and a new group other than water on the metal", "molecules": "Ga₂H₁₁O₇F₃ + F⁻ + H₂O", "free_energy_at_25_C_kJ_per_mol": {"ωB97M-V": -40.5, "PBE0-D3(BJ)": -20.9, "r²SCAN-D4": -55.4, "LC-ωPBE-D3(BJ)": -20.7, "ωB97M-V in C-PCM": -60.5}, "energy_without_thermal_terms_by_ωB97M-V_kJ_per_mol": -147.5, "centre": "Ga6", "centre's_charge": 1.37, "centre's_neighbours": [{"atoms": "Ga6–O5", "group": "OH(Ga), which leaves", "length_ang": 1.987, "bond_order": 0.41, "charge": -0.83, "hydrogen_bonds_accepted": 0}, {"atoms": "Ga6–O7", "group": "OH₂", "length_ang": 2.09, "bond_order": 0.33, "charge": -0.71, "hydrogen_bonds_accepted": 0, "angle_from_the_leaving_atom": 92}, {"atoms": "Ga6–F8", "group": "F", "length_ang": 1.869, "bond_order": 0.51, "charge": -0.67, "hydrogen_bonds_accepted": 0, "angle_from_the_leaving_atom": 178}, {"atoms": "Ga6–F9", "group": "F", "length_ang": 1.92, "bond_order": 0.44, "charge": -0.64, "hydrogen_bonds_accepted": 1, "angle_from_the_leaving_atom": 87}, {"atoms": "Ga6–F11", "group": "F", "length_ang": 1.902, "bond_order": 0.47, "charge": -0.65, "hydrogen_bonds_accepted": 1, "angle_from_the_leaving_atom": 88}, {"atoms": "Ga6–O13", "group": "OH₂", "length_ang": 2.067, "bond_order": 0.35, "charge": -0.72, "hydrogen_bonds_accepted": 0, "angle_from_the_leaving_atom": 89}]}, {"point": "saddle 2", "what": "Between the two ends of its descents, Ga6–F11 forms.", "unstable_mode_per_cm": "45i", "that_mode_mostly_changes": ["Ga6–F11"], "free_energy_at_25_C_kJ_per_mol": {"ωB97M-V": -6.8, "PBE0-D3(BJ)": 3.0, "r²SCAN-D4": -22.8, "LC-ωPBE-D3(BJ)": 6.1, "ωB97M-V in C-PCM": -29.9}, "energy_without_thermal_terms_by_ωB97M-V_kJ_per_mol": -104.5, "centre": "Ga6", "centre's_charge": 1.42, "centre's_neighbours": [{"atoms": "Ga6–O5", "group": "OH(Ga), which leaves", "length_ang": 1.939, "bond_order": 0.46, "charge": -0.82, "hydrogen_bonds_accepted": 0}, {"atoms": "Ga6–O7", "group": "OH₂", "length_ang": 2.01, "bond_order": 0.4, "charge": -0.73, "hydrogen_bonds_accepted": 0, "angle_from_the_leaving_atom": 89}, {"atoms": "Ga6–F8", "group": "F", "length_ang": 1.874, "bond_order": 0.51, "charge": -0.67, "hydrogen_bonds_accepted": 0, "angle_from_the_leaving_atom": 86}, {"atoms": "Ga6–F9", "group": "F", "length_ang": 1.857, "bond_order": 0.49, "charge": -0.62, "hydrogen_bonds_accepted": 1, "angle_from_the_leaving_atom": 106}, {"atoms": "Ga6–F10", "group": "F", "length_ang": 1.845, "bond_order": 0.54, "charge": -0.66, "hydrogen_bonds_accepted": 0, "angle_from_the_leaving_atom": 147}, {"atoms": "Ga6–F11", "group": "F", "length_ang": 3.348, "bond_order": 0.04, "charge": -0.69, "hydrogen_bonds_accepted": 2, "angle_from_the_leaving_atom": 71}]}, {"point": "intermediate 2", "what": "an intermediate with the bond whole, and a new group other than water on the metal", "molecules": "Ga₂H₉O₆F₄⁻ + 2 H₂O", "free_energy_at_25_C_kJ_per_mol": {"ωB97M-V": -49.4, "PBE0-D3(BJ)": -27.6, "r²SCAN-D4": -62.0, "LC-ωPBE-D3(BJ)": -27.6, "ωB97M-V in C-PCM": -69.5}, "energy_without_thermal_terms_by_ωB97M-V_kJ_per_mol": -152.2, "centre": "Ga6", "centre's_charge": 1.36, "centre's_neighbours": [{"atoms": "Ga6–O5", "group": "OH(Ga), which leaves", "length_ang": 2.009, "bond_order": 0.39, "charge": -0.83, "hydrogen_bonds_accepted": 0}, {"atoms": "Ga6–O7", "group": "OH₂", "length_ang": 2.101, "bond_order": 0.33, "charge": -0.71, "hydrogen_bonds_accepted": 0, "angle_from_the_leaving_atom": 89}, {"atoms": "Ga6–F8", "group": "F", "length_ang": 1.912, "bond_order": 0.45, "charge": -0.65, "hydrogen_bonds_accepted": 1, "angle_from_the_leaving_atom": 89}, {"atoms": "Ga6–F9", "group": "F", "length_ang": 1.921, "bond_order": 0.43, "charge": -0.64, "hydrogen_bonds_accepted": 1, "angle_from_the_leaving_atom": 89}, {"atoms": "Ga6–F10", "group": "F", "length_ang": 1.878, "bond_order": 0.5, "charge": -0.68, "hydrogen_bonds_accepted": 0, "angle_from_the_leaving_atom": 176}, {"atoms": "Ga6–F11", "group": "F", "length_ang": 1.939, "bond_order": 0.41, "charge": -0.63, "hydrogen_bonds_accepted": 1, "angle_from_the_leaving_atom": 87}]}, {"point": "saddle 3", "what": "Between the two ends of its descents, Ga6–O5 breaks.", "unstable_mode_per_cm": "77i", "that_mode_mostly_changes": ["O5–Ga6"], "free_energy_at_25_C_kJ_per_mol": {"ωB97M-V": -15.3, "PBE0-D3(BJ)": -7.7, "r²SCAN-D4": -30.8, "LC-ωPBE-D3(BJ)": 0.3, "ωB97M-V in C-PCM": -37.1}, "energy_without_thermal_terms_by_ωB97M-V_kJ_per_mol": -111.6, "centre": "Ga6", "centre's_charge": 1.42, "centre's_neighbours": [{"atoms": "Ga6–O5", "group": "OH(Ga), which leaves", "length_ang": 3.015, "bond_order": 0.08, "charge": -0.87, "hydrogen_bonds_accepted": 1}, {"atoms": "Ga6–O7", "group": "OH₂", "length_ang": 2.02, "bond_order": 0.39, "charge": -0.7, "hydrogen_bonds_accepted": 0, "angle_from_the_leaving_atom": 78}, {"atoms": "Ga6–F8", "group": "F", "length_ang": 1.838, "bond_order": 0.54, "charge": -0.66, "hydrogen_bonds_accepted": 0, "angle_from_the_leaving_atom": 175}, {"atoms": "Ga6–F9", "group": "F", "length_ang": 1.868, "bond_order": 0.5, "charge": -0.63, "hydrogen_bonds_accepted": 1, "angle_from_the_leaving_atom": 83}, {"atoms": "Ga6–F10", "group": "F", "length_ang": 1.886, "bond_order": 0.46, "charge": -0.61, "hydrogen_bonds_accepted": 1, "angle_from_the_leaving_atom": 82}, {"atoms": "Ga6–F11", "group": "F", "length_ang": 1.876, "bond_order": 0.48, "charge": -0.63, "hydrogen_bonds_accepted": 1, "angle_from_the_leaving_atom": 77}]}, {"point": "the products' complex", "molecules": "GaH₄O₂F₄⁻ + GaH₅O₄ + 2 H₂O", "free_energy_at_25_C_kJ_per_mol": {"ωB97M-V": -29.9, "PBE0-D3(BJ)": -18.2, "r²SCAN-D4": -42.3, "LC-ωPBE-D3(BJ)": -13.8, "ωB97M-V in C-PCM": -48.9}, "energy_without_thermal_terms_by_ωB97M-V_kJ_per_mol": -120.9, "centre": "Ga6", "centre's_charge": 1.39, "centre's_neighbours": [{"atoms": "Ga6–O5", "group": "OH₂(Ga), which leaves", "length_ang": 3.994, "bond_order": 0, "charge": -0.73, "hydrogen_bonds_accepted": 0}, {"atoms": "Ga6–O7", "group": "OH₂", "length_ang": 2.069, "bond_order": 0.34, "charge": -0.71, "hydrogen_bonds_accepted": 0}, {"atoms": "Ga6–F8", "group": "F", "length_ang": 1.891, "bond_order": 0.45, "charge": -0.64, "hydrogen_bonds_accepted": 1}, {"atoms": "Ga6–F9", "group": "F", "length_ang": 1.879, "bond_order": 0.48, "charge": -0.69, "hydrogen_bonds_accepted": 0}, {"atoms": "Ga6–F10", "group": "F", "length_ang": 1.876, "bond_order": 0.5, "charge": -0.68, "hydrogen_bonds_accepted": 0}, {"atoms": "Ga6–F11", "group": "F", "length_ang": 1.911, "bond_order": 0.44, "charge": -0.61, "hydrogen_bonds_accepted": 1}, {"atoms": "Ga6–O14", "group": "OH₂", "length_ang": 2.145, "bond_order": 0.29, "charge": -0.69, "hydrogen_bonds_accepted": 0}]}], "barrier": {"at_25_C_kJ_per_mol": {"ωB97M-V": 34.1, "PBE0-D3(BJ)": 24.0, "r²SCAN-D4": 32.6, "LC-ωPBE-D3(BJ)": 28.0, "ωB97M-V in C-PCM": 38.2}, "range_over_the_methods_kJ_per_mol": 14.2, "that_range_as_percent_of_ωB97M-V's_barrier": 42, "by_ωB97M-V_it_runs": "from intermediate 2 to saddle 3", "its_parts_by_ωB97M-V_kJ_per_mol": {"energy_in_a_vacuum": -43.9, "the_continuum": 84.5, "zero_point_energy": -4.7, "thermal_enthalpy": -0.6, "minus_T_times_entropy": -1.2}, "the_same_rise_by_the_structures'_B3LYP-D4_kJ_per_mol": 24.3}, "rates": [{"celsius": 25, "barrier_by_ωB97M-V_kJ_per_mol": 34.1, "log10_of_the_rate_per_second_with_1_mol_per_L_of_etchant": {"ωB97M-V": 6.8, "PBE0-D3(BJ)": 8.6, "r²SCAN-D4": 7.1, "LC-ωPBE-D3(BJ)": 7.9, "ωB97M-V in C-PCM": 6.1}}, {"celsius": 80, "barrier_by_ωB97M-V_kJ_per_mol": 34.3, "log10_of_the_rate_per_second_with_1_mol_per_L_of_etchant": {"ωB97M-V": 7.8, "PBE0-D3(BJ)": 9.3, "r²SCAN-D4": 8.0, "LC-ωPBE-D3(BJ)": 8.1, "ωB97M-V in C-PCM": 7.3}}], "net_reaction": {"about": "That bond's reaction with the neutral reagent, between separate molecules in the continuum with no explicit water, each at 1 mol/L but for water, which is pure. The form of [OH][Ga]([OH])(<-[OH2])[O][Ga](<-[OH2])([F])[F] that is used has OH(Ga) and OH(Ga)(Ga) in place of the named form's O(Ga)(Ga) and OH₂(Ga), since none was found that is clearly lower by ωB97M-V. Against eight measured equilibria, ωB97M-V's net reactions are 28 kJ/mol (109%) too favourable for the four in which HF replaces a borate's OH, and 6 (47%) off on average for the rest. Against the NBS tables (Wagman et al., J. Phys. Chem. Ref. Data 11, Suppl. 2, 1982), ωB97M-V in SMD hydrates a lone HF 14 kJ/mol (43%) too weakly, and a water 4 kJ/mol (16%) too strongly, which by itself makes the side with HF too high.", "smiles": "F + [OH][Ga]([OH])(<-[OH2])[O][Ga](<-[OH2])([F])[F] >> [OH2]->[Ga]([F])([F])[F] + [OH][Ga]([OH])([OH])<-[OH2]", "free_energy_at_25_C_kJ_per_mol": {"ωB97M-V": 4.2, "PBE0-D3(BJ)": 10.3, "r²SCAN-D4": 7.3, "LC-ωPBE-D3(BJ)": 6.9, "CCSD(T)": 3.8, "ωB97M-V in C-PCM": 16.1}, "energy_without_thermal_terms_by_ωB97M-V_kJ_per_mol": 20.6}, "other_saddles_or_held_points": {"about": "These are the structures' own B3LYP-D4 energies, with no thermal terms, above the reactants' complex. None is on the paths above.", "list": [{"between": ["the products' complex", "intermediate 1"], "is_a_saddle": true, "energy_kJ_per_mol": 13.2, "changing_bonds_ang": ["O–Ga 2.92"]}, {"between": ["intermediate 1", "an intermediate with the bond whole, and a new group other than water on the metal"], "is_a_saddle": true, "energy_kJ_per_mol": 28.5, "changing_bonds_ang": ["O–H 1.53", "O–H 1.03", "O–H 1.23", "O–H 1.20"]}, {"between": ["intermediate 2", "an intermediate with the bond whole, and a new group other than water on the metal"], "is_a_saddle": true, "energy_kJ_per_mol": 35.6, "changing_bonds_ang": ["O–Ga 2.24", "O–H 1.20", "O–H 1.23"]}, {"between": ["the reactants' complex", "an intermediate with the bond whole, and a new group other than water on the metal"], "is_a_saddle": true, "energy_kJ_per_mol": 38.4, "changing_bonds_ang": ["Ga–F 2.68"]}, {"between": ["intermediate 2", "an intermediate with the bond whole, and a new group other than water on the metal"], "is_a_saddle": true, "energy_kJ_per_mol": 40.0, "changing_bonds_ang": ["O–H 1.04", "Ga–F 2.65", "F–H 1.40"]}, {"between": ["the products' complex", "an intermediate with the bond whole, and a new group other than water on the metal"], "is_a_saddle": true, "energy_kJ_per_mol": 41.8, "changing_bonds_ang": ["O–Ga 2.83"]}]}, "starts_in_the_search": 10299, "series": ["MF₂(H₂O)–OM(OH)₂(H₂O), in which what changes is the element M", "GaF₂(H₂O)–OGa(OH)₂(H₂O) with each etchant"], "structures_ang": {"the separate cluster": ["O -1.536 -0.077 2.347", "Ga -1.036 0.659 0.760", "O -2.052 2.015 0.098", "O 0.822 1.184 0.981", "O -0.720 -0.676 -0.586", "Ga 0.886 -1.374 -1.318", "O 2.174 -0.448 -0.379", "F 0.896 -1.105 -3.102", "F 0.901 -3.151 -1.006", "H -2.483 0.042 2.518", "H -1.787 2.253 -0.804", "H 1.123 1.250 1.904", "H 1.484 0.568 0.464", "H 2.864 -0.064 -0.943", "H -1.536 -1.076 -0.933"], "the reactants' complex": ["O 1.977 -2.127 -0.282", "Ga 1.570 -0.160 -0.739", "O 2.690 -0.379 -2.193", "O 1.245 1.839 -1.335", "O -0.314 -0.437 -0.817", "Ga -1.771 -0.126 0.511", "O -0.529 1.209 1.466", "F -3.126 0.275 1.742", "F -2.816 -1.344 -0.466", "F -0.628 3.151 -0.248", "F 0.166 -3.408 0.787", "O -1.033 -1.521 1.768", "O 1.950 0.428 0.993", "O -2.418 1.443 -0.680", "H 2.298 -2.623 -1.052", "H 2.703 0.416 -2.744", "H 2.047 2.383 -1.285", "H 0.510 2.381 -0.897", "H 0.431 0.911 1.432", "H 2.252 -0.305 1.549", "H -0.534 2.070 0.963", "H -1.712 -1.855 2.375", "H -0.553 -2.344 1.351", "H 1.222 -2.685 0.148", "H -0.575 -1.184 -1.376", "H -3.280 1.770 -0.375", "H -1.774 2.222 -0.597"], "saddle 1": ["O 3.251 -0.038 0.936", "Ga 1.451 -0.334 0.963", "O 0.671 -1.590 2.052", "O 0.728 1.392 1.344", "O 0.765 -0.815 -0.751", "Ga -0.340 0.129 -1.966", "O -1.906 0.957 -1.500", "F 0.766 1.567 -2.330", "F -0.318 -0.783 -3.533", "F -1.898 -1.859 -1.237", "F -0.137 -3.294 -1.027", "O 1.549 3.169 -0.367", "O -1.819 1.343 1.190", "O -2.025 -1.377 1.494", "H 3.749 -0.855 0.782", "H 0.952 -1.512 2.976", "H -0.304 1.417 1.316", "H 1.071 2.123 0.731", "H -2.604 0.283 -1.471", "H -1.037 -2.669 -1.147", "H -1.901 1.336 0.201", "H 2.515 3.251 -0.373", "H 1.325 2.643 -1.172", "H 0.606 -1.791 -0.816", "H -1.984 0.392 1.418", "H -1.083 -1.520 1.755", "H -2.042 -1.566 0.531"], "intermediate 1": ["O -1.411 -0.508 -3.105", "Ga -0.321 -0.614 -1.629", "O 1.086 -1.822 -1.402", "O -1.696 -1.816 -0.665", "O -0.342 0.616 -0.202", "Ga 1.090 1.128 1.076", "O 2.313 -0.433 0.416", "F 2.435 1.543 2.306", "F 1.852 2.177 -0.340", "F -1.871 -1.290 1.779", "F -0.094 2.438 1.781", "O 1.105 0.773 -2.456", "O 0.361 -0.299 2.382", "O -2.556 1.276 1.413", "H -1.029 0.082 -3.771", "H 0.769 -2.671 -1.061", "H -1.790 -1.618 0.336", "H -2.587 -1.771 -1.046", "H 3.116 -0.071 0.009", "H 1.904 -1.047 -0.281", "H -2.412 0.340 1.687", "H 1.462 1.351 -1.727", "H 1.875 0.351 -2.870", "H 0.291 0.026 3.293", "H -0.541 -0.710 2.149", "H -1.780 1.766 1.758", "H -1.229 0.804 0.170"], "saddle 2": ["O 1.350 -1.290 0.577", "Ga -0.097 -1.644 -0.549", "O -0.669 -3.206 -1.343", "O 1.186 -1.446 -2.209", "O -0.914 0.046 -0.934", "Ga -0.664 1.869 -0.321", "O 0.745 1.225 0.960", "F -2.223 2.267 -1.282", "F 0.570 2.625 -1.484", "F -1.074 3.132 0.960", "F -2.315 0.154 2.034", "O 2.422 0.888 -2.286", "O -0.345 1.058 3.370", "O -1.369 -1.848 1.039", "H 2.199 -1.400 0.123", "H -1.388 -3.597 -0.826", "H 3.136 0.904 -1.631", "H 0.745 -1.576 -3.064", "H 1.078 0.280 0.824", "H 0.409 1.250 1.905", "H -1.013 -2.386 1.763", "H 1.653 -0.557 -2.259", "H -1.665 0.016 -1.546", "H -0.578 1.909 3.769", "H -1.184 0.729 2.921", "H 1.775 1.568 -1.980", "H -1.768 -0.973 1.469"], "intermediate 2": ["O 1.983 -1.060 0.883", "Ga 0.460 -1.597 -0.065", "O 0.127 -3.305 -0.666", "O 1.209 -0.975 -1.926", "O -0.749 -0.154 -0.139", "Ga -1.010 1.414 1.088", "O 0.961 1.174 1.777", "F -2.788 1.614 0.416", "F -0.287 2.552 -0.280", "F -1.166 2.837 2.305", "F -1.533 0.137 2.451", "O 1.593 1.620 -1.827", "O -2.572 0.700 -2.070", "O -0.464 -2.076 1.757", "H 2.723 -0.869 0.287", "H 0.408 -3.410 -1.586", "H 2.028 -1.415 -2.203", "H 1.401 0.016 -1.914", "H 1.432 0.331 1.473", "H 0.988 1.159 2.747", "H 0.147 -2.396 2.440", "H 0.889 1.984 -1.224", "H -1.225 -0.015 -0.985", "H -3.260 0.047 -2.264", "H -2.831 1.097 -1.203", "H 2.433 1.835 -1.394", "H -0.899 -1.247 2.123"], "saddle 3": ["O 0.813 -1.743 1.833", "Ga -0.699 -1.479 0.782", "O -2.245 -2.363 1.199", "O -0.124 -2.054 -0.997", "O -0.866 0.331 0.537", "Ga 1.842 1.251 -0.417", "O 2.315 0.269 1.284", "F 3.538 1.813 -0.850", "F 0.847 1.925 -1.847", "F 1.860 -0.455 -1.220", "F 1.290 2.659 0.693", "O -0.390 2.067 2.685", "O -1.885 -1.300 -2.754", "O -1.762 1.215 -1.806", "H 1.195 -2.630 1.760", "H -2.085 -3.300 1.388", "H 0.688 -1.506 -1.203", "H -0.803 -1.827 -1.718", "H 1.771 -0.570 1.509", "H 2.245 0.851 2.058", "H -1.585 0.910 -0.875", "H 0.244 2.413 2.014", "H -0.846 0.860 1.362", "H -1.876 -0.330 -2.513", "H -1.565 -1.345 -3.668", "H -1.039 2.775 2.812", "H -0.878 1.563 -2.047"], "the products' complex": ["O -1.578 -3.387 0.914", "Ga -0.600 -1.960 0.310", "O -1.390 -0.991 -1.043", "O 1.143 -2.396 -0.145", "O -0.365 -0.736 1.820", "Ga 1.912 1.555 -0.531", "O 2.583 -0.366 -0.908", "F 0.317 1.039 -1.405", "F 3.685 1.899 -0.015", "F 1.348 3.333 -0.335", "F 1.333 1.041 1.217", "O -2.683 0.335 2.401", "O -3.702 -0.064 -0.071", "O 2.598 1.998 -2.514", "H -3.127 0.276 1.512", "H -0.805 -0.225 -1.247", "H 3.251 2.717 -2.531", "H 1.596 -2.902 0.546", "H 3.464 -0.479 -0.520", "H 2.022 -1.148 -0.585", "H -2.853 -0.379 -0.499", "H 1.879 2.286 -3.101", "H 0.303 -0.012 1.602", "H -1.229 -0.283 2.089", "H -2.625 1.282 2.599", "H -3.961 0.729 -0.564", "H -2.516 -3.162 1.005"]}, "run_times": ["search by a learned potential (OrbMol-v2) plus a model of solvation (27 atoms): 868 s on 32 vCPUs (AMD EPYC).", "convergence of saddles, with the descents to their ends, by B3LYP-D4 in C-PCM water, in PySCF, 10 runs (27 atoms): 524 to 1,336 s each on 16 vCPUs (AMD EPYC, Intel Xeon).", "relaxation of the lowest candidates by B3LYP-D4 in C-PCM water, in PySCF, 7 runs (27 atoms): 123 to 640 s each on 16 vCPUs (AMD EPYC, Intel Xeon).", "search by a learned potential (OrbMol-v2) plus a model of solvation, 7 runs (12 to 27 atoms): 48 to 2,530 s each on 16 vCPUs (AMD EPYC).", "vibrations by B3LYP-D4 in C-PCM water, in PySCF, 9 runs (27 atoms): 630 to 1,166 s each on 32 vCPUs (AMD EPYC, Intel Xeon).", "def2-TZVPD single points in PySCF, in four functionals in SMD water, and in ωB97M-V also in C-PCM and a vacuum, 15 runs (27 atoms): 647 to 1,047 s each on 8 vCPUs (AMD EPYC, Intel Xeon).", "relaxation of the lowest candidates by B3LYP-D4 in C-PCM water, in PySCF, 2 runs (15 atoms): 242 to 435 s each on 8 vCPUs (AMD EPYC).", "vibrations by B3LYP-D4 in C-PCM water, in PySCF, 2 runs (15 atoms): 246 to 331 s each on 16 vCPUs (AMD EPYC).", "def2-TZVPD single points in PySCF, in four functionals in SMD water, and in ωB97M-V also in C-PCM and a vacuum, 7 runs (2 to 15 atoms): 11 to 413 s each on 4 vCPUs (AMD EPYC, Intel Xeon).", "relaxation of the lowest candidates by B3LYP-D4 in C-PCM water, in PySCF, 7 runs (2 to 12 atoms): 12 to 134 s each on 4 vCPUs (AMD EPYC, Intel Xeon).", "vibrations by B3LYP-D4 in C-PCM water, in PySCF, 6 runs (2 to 12 atoms): 7 to 189 s each on 4 vCPUs (AMD EPYC, Intel Xeon).", "search by a learned potential (OrbMol-v2) plus a model of solvation, 3 runs (2 to 10 atoms): 11 to 220 s each on 4 vCPUs (AMD EPYC)."]}